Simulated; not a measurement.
{"material": "amorphous SiO₂/largely crystalline HfO₂ with an oxide layer of 75% Lu and 25% Al", "family": "dipole layers between amorphous silica and largely crystalline hafnia", "design": {"dopant": "Al", "codopant": "Lu", "share": 75}, "added_cations_1e14_per_cm2": {"Al": 1.81, "Lu": 5.44}, "method": "Learned potentials made this structure. NEP89 quenched the two films, and PET-MAD relaxed them, and then, with every mass set to 25 u, melted the middle of the stack at 5000 K, held it at 3200 K for 4.5 ps, cooled it to 1400 K in 9 ps and then to 100 K, and relaxed it. r²SCAN at 500 eV (PAW, Γ point, dipole correction) then relaxed it for up to 12 steps, towards 0.12 eV/Å. Atoms tagged 0 stayed where the potentials put them, and those tagged 2 moved as one body. The undoped stacks' and crystalline oxides' values were calculated beforehand in the DFT code, with the same PAW files. A threshold shift is the vacuum step of a blank, which is the same stack with a layer of HfO₂, less this stack's.", "check_against_measurements": "This method missed its check: for six elements, differences between mean shifts were 0.32 V off, where 0.25 was allowed and predicting no change gives 0.44. That supports a large change's direction, and not its size. The other quantities are unchecked. Measured with Al alone, in other stacks: +40 mV for each 10¹⁴/cm² (Suarez-Segovia et al., IEEE Electron Device Letters), and +0.12 V for 0.56 nm of its oxide (Zheng et al., IEEE Transactions on Electron Devices, 2022). No measured shift was compared for Lu.", "limits": "There is no silicon channel, gate metal or fixed charge, and the layer was put at the interface by hand. The potentials have no explicit long-range electrostatics. PET-MAD's energies favour large dipoles more than r²SCAN's do, so it probably exaggerates differences between layers. The slab's free faces can set its gap. The melt's height is fixed by an assumed volume for each oxide, which the added thickness mostly repeats.", "note": "This is one small glass. Its step scatters from glass to glass by 0.6 to 1.2 V, depending on the layer, so only the mean of many is a prediction. A state's shares are as the DFT code divides it among the atoms, and another division would give other shares.", "zero_of_the_shifts": "The blank only adds HfO₂ to HfO₂, which should shift nothing, yet its vacuum step lies 0.26 ± 0.05 V from that of the stack with no layer, for an unknown cause. So the zero of these shifts is unsure by about that much, and those from the blank were mostly more negative than the measured ones. This layer's mean shift is negative from the blank and positive from the stack with no layer, so the calculation doesn't show which way it moves a threshold.", "threshold_shift_of_all_cells_V": {"mean": -0.116, "standard_error": 0.075, "cells": 128, "mean_from_the_stack_with_no_layer": 0.149}, "r2SCAN": {"vacuum_step_hafnia_less_silica_eV": -0.678, "slab_gap_eV": 4.407, "highest_filled_state_shares": {"O": 0.93, "Si": 0.01, "Hf": 0.01, "Al": 0.01, "Lu": 0.04}, "lowest_empty_state_shares": {"O": 0.55, "Si": 0.11, "Hf": 0.27, "Al": 0.02, "Lu": 0.05}, "threshold_shift_V": -0.29, "largest_force_left_eV_per_angstrom": 2.798, "dopants": {"Al": {"effective_coordination_number": 3.99, "oxygen_bond_angstrom": 1.807, "share_of_its_oxygens_on_Si": 0.5, "share_of_its_oxygens_on_Hf": 0.25}, "Lu": {"effective_coordination_number": 5.19, "oxygen_bond_angstrom": 2.194, "share_of_its_oxygens_on_Si": 0.55, "share_of_its_oxygens_on_Hf": 0.41}}, "Si_O_Si_bridges": 42, "oxygens_on_one_Si": 13, "O_O_bonds": 0}, "structure_from_the_learned_potentials": {"cell_angstrom": [10.5, 10.5, 29.0], "elements": "O O O Si O O Si O O Si Si Si O O Si Si O Si O Si O Si Si Si O O Si O Si O O O Si Si O O Si O O Si O O Si O O O O O O O O O O Si O Si Si O O Si O O O O O O O O Si O O O O Hf Hf O O O O O O O O Hf Hf O O Hf O O O Hf O O O O Hf Hf O O O O Hf O Hf O O O Hf O Hf Hf O O O O O Hf Hf Hf O O O Hf Hf O O Hf O Hf O O O Hf O Hf O O O O Hf O Hf O O O Al O O Lu O O O O Al Lu Lu Lu Lu O O Lu O O", "tags": "01101111001111000100001000001101110101111011110100001100111001111000101021211221222121121211111111222211122221221211122112212211122222112112221111111111111111111111", "positions_angstrom": [[9.99, 1.163, 5.668], [7.255, 0.672, 11.482], [3.998, 5.291, 13.291], [6.334, 0.602, 7.458], [10.082, 7.978, 9.603], [7.185, 4.113, 18.026], [8.702, 1.496, 11.665], [9.491, 6.781, 11.782], [8.33, 4.993, 8.161], [7.31, 4.896, 9.425], [0.261, 1.642, 9.512], [4.466, 8.408, 10.238], [8.058, 8.855, 10.75], [0.821, 2.481, 10.835], [10.016, 8.405, 8.049], [2.273, 7.023, 7.278], [2.165, 5.665, 6.38], [6.916, 3.862, 12.097], [5.89, 4.426, 8.745], [10.462, 2.546, 6.458], [2.137, 4.033, 8.45], [7.879, 7.685, 6.235], [0.994, 1.636, 12.235], [8.198, 4.75, 6.544], [9.816, 9.944, 7.548], [5.176, 10.099, 6.906], [4.969, 8.501, 7.128], [7.59, 0.715, 6.44], [4.262, 2.258, 16.416], [7.683, 3.829, 10.57], [8.616, 7.689, 7.673], [3.861, 1.176, 10.622], [0.412, 6.018, 12.007], [8.79, 7.436, 10.477], [2.608, 6.528, 8.804], [8.304, 2.785, 12.542], [9.007, 10.452, 6.223], [0.201, 4.761, 13.008], [3.407, 4.806, 10.723], [7.002, 9.976, 10.351], [1.828, 0.228, 11.974], [3.49, 7.952, 6.684], [4.423, 5.6, 11.732], [7.627, 6.432, 9.973], [9.29, 1.259, 10.149], [3.618, 3.5, 15.52], [8.546, 9.016, 5.472], [7.21, 4.581, 13.615], [6.987, 0.029, 8.823], [0.841, 7.789, 7.328], [8.214, 6.169, 5.701], [1.482, 3.083, 6.097], [5.548, 9.48, 10.856], [1.811, 7.698, 14.236], [6.249, 7.796, 6.39], [5.566, 3.624, 7.346], [2.257, 5.174, 9.648], [5.944, 5.152, 11.542], [1.435, 0.509, 9.399], [2.477, 4.132, 6.865], [10.492, 2.224, 8.04], [3.956, 0.783, 15.865], [3.038, 9.153, 10.21], [4.389, 7.156, 11.226], [5.692, 2.794, 12.366], [5.664, 2.043, 7.658], [4.088, 3.887, 6.718], [4.992, 8.235, 8.717], [2.606, 0.171, 10.502], [6.736, 4.058, 6.297], [0.935, 5.487, 10.544], [9.41, 3.754, 6.114], [3.33, 0.46, 21.515], [8.642, 0.579, 19.252], [1.918, 5.717, 22.0], [9.94, 9.149, 19.465], [2.222, 9.17, 19.709], [8.538, 2.219, 23.479], [8.54, 9.214, 23.48], [2.053, 5.718, 19.95], [0.803, 0.468, 21.714], [6.054, 3.969, 21.715], [0.481, 9.218, 23.526], [6.088, 5.769, 18.197], [9.834, 0.467, 23.107], [9.145, 5.701, 15.703], [1.289, 4.093, 17.856], [1.919, 9.217, 22.0], [1.625, 0.487, 17.826], [8.539, 5.719, 23.482], [0.787, 1.054, 15.283], [8.558, 3.885, 19.363], [7.544, 2.175, 19.962], [7.45, 7.416, 17.984], [9.73, 5.677, 18.745], [4.63, 0.258, 13.267], [3.107, 7.293, 19.308], [6.13, 9.268, 18.195], [8.582, 7.462, 21.522], [3.289, 9.215, 23.473], [8.582, 0.463, 21.523], [0.48, 2.218, 23.527], [0.63, 9.19, 17.906], [4.696, 10.401, 18.75], [0.397, 5.8, 16.861], [6.055, 0.47, 21.714], [3.329, 3.964, 21.516], [0.801, 3.967, 21.712], [4.582, 7.467, 23.101], [0.776, 8.927, 14.571], [7.17, 9.218, 22.007], [1.917, 2.218, 21.999], [7.424, 9.276, 19.815], [5.728, 2.218, 23.528], [4.194, 5.263, 18.549], [7.374, 5.795, 19.93], [7.237, 0.594, 17.792], [4.582, 0.466, 23.1], [9.834, 3.967, 23.106], [0.291, 2.16, 16.861], [3.76, 2.416, 17.985], [0.804, 7.467, 21.713], [6.055, 7.469, 21.716], [2.763, 3.96, 19.139], [4.582, 3.967, 23.1], [5.729, 5.717, 23.528], [4.992, 7.636, 18.775], [7.933, 7.312, 15.959], [2.089, 2.249, 19.962], [7.169, 2.218, 22.006], [3.287, 2.216, 23.47], [3.289, 5.719, 23.471], [0.482, 5.716, 23.526], [9.834, 7.466, 23.106], [9.718, 0.073, 17.181], [8.828, 7.37, 19.423], [3.331, 7.463, 21.515], [1.72, 7.372, 17.808], [7.528, 0.645, 14.938], [8.579, 3.966, 21.523], [7.169, 5.718, 22.008], [5.728, 9.22, 23.528], [3.006, 0.597, 19.261], [6.181, 8.776, 16.278], [1.891, 2.391, 13.293], [9.762, 2.294, 18.755], [4.993, 1.286, 11.953], [8.888, 2.568, 16.116], [1.5, 6.998, 12.742], [2.65, 0.078, 14.348], [0.539, 3.9, 15.617], [9.974, 1.0, 12.65], [6.245, 5.968, 16.147], [8.065, 8.548, 14.442], [7.364, 1.677, 16.359], [5.46, 4.522, 14.807], [9.579, 10.223, 14.96], [6.119, 9.725, 14.456], [2.095, 4.347, 14.184], [9.794, 7.815, 16.974], [5.866, 2.634, 16.114], [9.185, 3.979, 14.406], [1.613, 6.377, 15.242], [3.223, 8.472, 14.307]]}, "structure_after_r2SCAN": {"cell_angstrom": [10.5, 10.5, 29.0], "elements": "O O O Si O O Si O O Si Si Si O O Si Si O Si O Si O Si Si Si O O Si O Si O O O Si Si O O Si O O Si O O Si O O O O O O O O O O Si O Si Si O O Si O O O O O O O O Si O O O O Hf Hf O O O O O O O O Hf Hf O O Hf O O O Hf O O O O Hf Hf O O O O Hf O Hf O O O Hf O Hf Hf O O O O O Hf Hf Hf O O O Hf Hf O O Hf O Hf O O O Hf O Hf O O O O Hf O Hf O O O Al O O Lu O O O O Al Lu Lu Lu Lu O O Lu O O", "tags": "01101111001111000100001000001101110101111011110100001100111001111000101021211221222121121211111111222211122221221211122112212211122222112112221111111111111111111111", "positions_angstrom": [[9.99, 1.163, 5.668], [7.374, 0.558, 11.557], [3.979, 5.335, 13.186], [6.334, 0.602, 7.458], [10.057, 7.996, 9.607], [7.014, 4.225, 17.541], [8.664, 1.548, 11.619], [9.4, 6.717, 11.731], [8.33, 4.993, 8.161], [7.31, 4.896, 9.425], [0.224, 1.624, 9.496], [4.455, 8.426, 10.225], [7.998, 8.825, 10.706], [0.886, 2.448, 10.769], [10.016, 8.405, 8.049], [2.273, 7.023, 7.278], [2.165, 5.665, 6.38], [6.828, 3.868, 12.007], [5.89, 4.426, 8.745], [10.462, 2.546, 6.458], [2.137, 4.033, 8.45], [7.879, 7.685, 6.235], [1.086, 1.642, 12.189], [8.198, 4.75, 6.544], [9.816, 9.944, 7.548], [5.176, 10.099, 6.906], [4.969, 8.501, 7.128], [7.59, 0.715, 6.44], [4.292, 2.283, 16.247], [7.696, 3.805, 10.536], [8.616, 7.689, 7.673], [3.586, 1.258, 10.56], [0.358, 6.027, 11.892], [8.743, 7.428, 10.436], [2.608, 6.528, 8.804], [8.155, 2.77, 12.519], [9.007, 10.452, 6.223], [0.279, 4.69, 12.801], [3.3, 4.806, 10.715], [6.975, 10.0, 10.37], [1.718, 0.135, 11.967], [3.49, 7.952, 6.684], [4.375, 5.608, 11.634], [7.575, 6.439, 9.928], [9.228, 1.364, 10.1], [3.603, 3.488, 15.353], [8.546, 9.016, 5.472], [7.188, 4.753, 13.381], [6.987, 0.029, 8.823], [0.841, 7.789, 7.328], [8.214, 6.169, 5.701], [1.482, 3.083, 6.097], [5.534, 9.463, 10.881], [1.774, 7.647, 14.159], [6.249, 7.796, 6.39], [5.566, 3.624, 7.346], [2.195, 5.183, 9.611], [5.848, 5.079, 11.292], [1.25, 0.351, 9.391], [2.477, 4.132, 6.865], [10.492, 2.224, 8.04], [3.894, 0.782, 15.905], [3.012, 9.134, 10.165], [4.363, 7.174, 11.203], [5.534, 2.907, 12.458], [5.664, 2.043, 7.658], [4.088, 3.887, 6.718], [4.992, 8.235, 8.717], [2.471, 0.108, 10.462], [6.736, 4.058, 6.297], [0.838, 5.537, 10.411], [9.41, 3.754, 6.114], [3.121, 0.541, 21.039], [8.469, 0.646, 18.871], [1.709, 5.798, 21.524], [9.795, 9.324, 19.032], [2.081, 9.256, 19.218], [8.329, 2.3, 23.004], [8.331, 9.295, 23.005], [1.861, 5.798, 19.495], [0.594, 0.549, 21.239], [5.845, 4.05, 21.239], [0.272, 9.299, 23.051], [5.935, 5.904, 17.761], [9.625, 0.548, 22.631], [9.133, 5.781, 15.399], [1.184, 4.095, 17.552], [1.71, 9.298, 21.524], [1.54, 0.577, 17.38], [8.33, 5.8, 23.006], [0.878, 1.174, 14.793], [8.35, 3.951, 18.894], [7.327, 2.242, 19.489], [7.231, 7.553, 17.538], [9.56, 5.678, 18.417], [4.45, 0.372, 13.199], [2.976, 7.357, 18.863], [5.987, 9.37, 17.627], [8.373, 7.543, 21.046], [3.08, 9.296, 22.997], [8.373, 0.544, 21.048], [0.271, 2.299, 23.052], [0.532, 9.262, 17.468], [4.678, 10.459, 18.506], [0.287, 5.794, 16.666], [5.846, 0.551, 21.238], [3.12, 4.045, 21.041], [0.592, 4.048, 21.236], [4.373, 7.548, 22.626], [0.812, 8.855, 14.79], [6.961, 9.299, 21.532], [1.708, 2.299, 21.524], [7.236, 9.329, 19.329], [5.519, 2.298, 23.052], [4.088, 5.385, 18.308], [7.173, 5.902, 19.453], [7.19, 0.597, 17.308], [4.372, 0.547, 22.624], [9.625, 4.048, 22.63], [0.243, 2.152, 16.5], [3.838, 2.54, 17.806], [0.594, 7.548, 21.238], [5.846, 7.55, 21.241], [2.673, 4.02, 18.838], [4.373, 4.048, 22.625], [5.52, 5.798, 23.053], [4.745, 7.773, 18.052], [7.88, 7.386, 15.556], [1.911, 2.284, 19.506], [6.96, 2.299, 21.531], [3.078, 2.296, 22.994], [3.08, 5.8, 22.996], [0.273, 5.797, 23.05], [9.625, 7.547, 22.63], [9.701, 0.121, 16.611], [8.68, 7.522, 18.908], [3.122, 7.544, 21.039], [1.57, 7.42, 17.41], [7.57, 0.645, 14.431], [8.37, 4.047, 21.048], [6.96, 5.799, 21.533], [5.519, 9.3, 23.052], [2.954, 0.669, 18.833], [6.2, 8.955, 15.641], [2.34, 2.404, 12.902], [9.573, 2.327, 18.312], [4.019, 1.879, 12.227], [8.836, 2.551, 15.703], [1.34, 7.097, 12.638], [2.711, -0.053, 14.408], [0.482, 3.877, 15.33], [9.995, 1.172, 12.569], [6.19, 6.093, 15.727], [8.255, 8.55, 14.013], [7.35, 1.612, 15.867], [5.457, 4.498, 14.579], [9.62, 10.286, 14.487], [6.282, 9.73, 13.703], [2.119, 4.343, 14.045], [9.581, 7.79, 16.897], [5.856, 2.572, 15.752], [9.15, 4.044, 14.147], [1.628, 6.272, 15.052], [3.197, 8.374, 14.12]]}, "run_times": ["melt and quench of 2 cells with the learned potential PET-MAD, 64 runs (164 atoms): 2,341 to 5,345 s each on 4 vCPUs (AMD EPYC, Intel Xeon).", "r²SCAN relaxation, 128 runs (164 atoms): 129 to 1,800 s each on 16 vCPUs (AMD EPYC, Intel Xeon).", "HSE06 single point, 4 runs (164 atoms): 453 to 1,175 s each on 16 vCPUs (AMD EPYC, Intel Xeon)."]}